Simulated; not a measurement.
{"formula": "AuRhTeO6", "space_group": "P-31c", "property": "effective masses", "method": {"name": "r²SCAN without spin–orbit coupling or phonons, as the bare bands' conductivity masses, averaged over each edge's carriers at 300 K", "program": "The DFT code and BoltzTraP2 26.3.1", "known_error": "We have no test on magnets, whose masses depend strongly on the functional."}, "notes": ["A carrier's mass is the harmonic mean over directions.", "The distance to the next band is the least at one k-point, among the states within 0.1 eV of the edge.", "The moments are held in their order, which a real crystal may have lost at 300 K. Another order, even of nearly the same energy, can halve or double a heavy mass.", "The remaining notes are on the crystal's structure and ground state.", "r²SCAN can choose the wrong magnetic order, or give one to a crystal that really has none."], "caution": "Some of these results are doubtful; see the notes after them.", "values": {"electron_mass_mₑ": 1.1, "electron_masses_by_direction_mₑ": {"in the ab plane": 1.0, "along c": 1.6}, "electron_density_of_states_mass_mₑ": 5.0, "effective_density_of_conduction_states_at_300_K_per_cm3": 2.8e+20, "conduction_bottom_at": "L", "distance_to_the_next_conduction_band_of_its_spin_eV": 0.04, "hole_mass_mₑ": 1.4, "hole_masses_by_direction_mₑ": {"in the ab plane": 1.1, "along c": 3.1}, "hole_density_of_states_mass_mₑ": 3.7, "effective_density_of_valence_states_at_300_K_per_cm3": 1.8e+20, "valence_top_at": "L", "distance_to_the_next_valence_band_of_its_spin_eV": 0.17}, "structure": {"cell": {"a": 5.184, "c": 9.21}, "sites": [["Au", "2b", 0, 0, 0], ["Rh", "2c", "1/3", "2/3", 0.25], ["Te", "2d", "2/3", "1/3", 0.25], ["O", "12i", 0.006, 0.3668, 0.633]], "relaxed_in": "r²SCAN", "starting_structure": "a calculated one from the Alexandria database"}, "ground_state": {"method": "r²SCAN", "program": "dft", "energy_above_hull_meV_per_atom": 105, "magnetic_order": "antiferromagnetic", "kind_of_order_is_decided_in_this_method": false}, "notes_on_the_results": {"notes": ["The gap of these bands, 0.11 eV, is well under HSE06's, 0.99, so their edges may be other states than the real ones, or have other shapes.", "The remaining notes are on the crystal's structure and ground state.", "The magnetic order is undecided, since the states that were compared may fill their orbitals differently.", "Without a U, the gap in r²SCAN of a compound with moments on an open d shell can be several times too narrow."]}, "run_times": {"this_property": ["r²SCAN single point with band energies, 5 runs (18 atoms, 196 k-points, spin-polarised): from 14 s (bands at 56 k-points) to 36 s (bands at 320 k-points) on 16 vCPUs (AMD EPYC), summing to 2.0 min.", "BoltzTraP2, band interpolation and Boltzmann transport (18 atoms, 14 bands, 564 irreducible k-points): 15 s on 4 vCPUs (AMD EPYC).", "Together these used 34 vCPU-minutes."]}}